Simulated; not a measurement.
{"material": "amorphous Si₀.₉Hf₀.₁O₂ on InGaP₂", "family": "amorphous insulators on silicon, germanium and other cubic channels", "design": {"channel": "InGaP2", "host": "Si", "guest": "Hf", "share": 0.1, "nitrogen": 0}, "what": "one periodic stack of amorphous Si₀.₉Hf₀.₁O₂ and InGaP₂(001), with two interfaces", "formula": "Ga24Hf5In24O108P40Si43", "method": "A stack is periodic, with two abrupt interfaces on InGaP₂(001), and has no native oxide, interlayer, hydrogen or fixed charge. Both of the channel's faces end in Ga and In. The insulator has just enough extra anions to take the electrons of the faces' cut bonds. The channel is an unstrained, ordered cell of eight atoms, and not a random alloy. The insulator was melted and quenched between the faces by the learned potential PET-MAD, with every mass set to 25 u, under restraints that keep the channel whole, its back bonds free of anions, the anions apart and the film unpolarised. Then r²SCAN relaxed it for up to about eight steps at one k-point, with the channel's inner planes held, and lined up the two sides by the potentials at their atoms. The insulator's edges are medians over 6 cells of the glass alone, which PET-MAD quenched and r²SCAN relaxed. They are from PBE0 with 1/ε∞ of exact exchange, in one snapshot of PET-MAD's zero-point and 300 K vibrations. The channel's edges are HSE06's at r²SCAN's lattice, with the valence edge raised as spin–orbit coupling raises r²SCAN's. The code is our DFT code, but for the channel's lattice and spin–orbit shift and the glass's ε∞, which are VASP's.", "check_against_measurements": {"summary": "This method failed its check, against internal photoemission from one group on 12 channels and photoemission from seven groups on silicon. Between channels, a change in the insulator's conduction edge over the channel's valence edge was 0.68 eV off (root mean square), where 0.5 was allowed and predicting no change gives 0.70. A change of insulator was 0.69 eV off for electrons, against 0.64, and 0.87 for holes, against 0.92. Without silica, both were about twice as far off as predicting no change. Against internal photoemission, the conduction edges of insulators other than silica lay 0.5 eV too low on silicon, on average, and 0.5 eV too high on germanium. Barriers for holes were 0.7 eV too high on average, and Al₂O₃'s and HfO₂'s on silicon 0.9 to 2.3 eV too high. Nine of the alloy channels weren't compared, SiGe among them. The channel's gap, which the barrier for electrons subtracts, is unchecked, as are the density, the permittivity and the bonds.", "properties": {}}, "caveats": ["The potential feels no long-range field, and it sets where the ions near the interface end up, and so the interface's dipole. Melting eight pairs again in r²SCAN moved their mean barriers by up to 0.7 eV, and the standard errors leave that out.", "A stack has a gap if r²SCAN gives it over 0.3 eV at its one k-point. The others are averaged in, and the mean is unsound if they are the majority.", "By our own rule, a cell is partly crystallised if its cations' strongest Bragg peak is over half a perfect crystal's. Glassy ones have 0.15 to 0.4 of it, and some lie between.", "The hybrid's gaps of these glasses can miss those of real films by about 2 eV either way. Silica's is 9.9 eV against a measured 8.9 (Afanas'ev and Stesmans, 2000)."], "this_stack": {"electron_barrier_ev": 3.118, "hole_barrier_ev": 4.273, "r2scan_gap_at_one_k_point_ev": 1.856}, "mean_of_all_stacks": {"electron_barrier_ev": 3.768, "hole_barrier_ev": 3.623, "percent_with_a_gap": 100.0}, "partly_crystallised": false, "strongest_bragg_peak_of_the_cations": 0.252, "mean_atom_of_the_channel_faces": {"bonds_to_insulator_anions": 2.312, "bonds_to_insulator_cations": 0.188, "bonds_along_the_face": 0.0, "share_with_under_four_bonds": 0.0}, "largest_force_left_ev_angstrom": 0.143, "quench_ps": 13.8, "structure_from_learned_potential": {"lattice_angstrom": [[11.355, 0.0, 0.0], [0.0, 11.355, 0.0], [0.0, 0.0, 32.661]], "sites_fractional": [["Ga", 0.0062, 0.0147, 0.4238], ["In", 0.2523, 0.2507, 0.429], ["Ga", 0.9888, 0.5096, 0.4243], ["In", 0.254, 0.7807, 0.4441], ["Ga", 0.4928, 0.9762, 0.4379], ["In", 0.7754, 0.2583, 0.4512], ["Ga", 0.4784, 0.4687, 0.4248], ["In", 0.7987, 0.768, 0.441], ["P", 0.1119, 0.3771, 0.388], ["P", 0.3979, 0.1242, 0.3925], ["P", 0.1226, 0.8771, 0.3885], ["P", 0.3733, 0.6302, 0.3957], ["P", 0.6154, 0.3501, 0.3913], ["P", 0.8711, 0.1354, 0.3907], ["P", 0.6239, 0.8625, 0.3971], ["P", 0.8878, 0.6441, 0.3844], ["Ga", 0.9964, 0.2485, 0.3465], ["In", 0.2576, 0.0051, 0.3481], ["Ga", 0.0084, 0.761, 0.3447], ["In", 0.2509, 0.5054, 0.3474], ["Ga", 0.4994, 0.2464, 0.3461], ["In", 0.7436, 0.9963, 0.3492], ["Ga", 0.5003, 0.7453, 0.3505], ["In", 0.7437, 0.4954, 0.3499], ["P", 0.1144, 0.125, 0.3042], ["P", 0.3856, 0.375, 0.3042], ["P", 0.1144, 0.625, 0.3042], ["P", 0.3856, 0.875, 0.3042], ["P", 0.6144, 0.125, 0.3042], ["P", 0.8856, 0.375, 0.3042], ["P", 0.6144, 0.625, 0.3042], ["P", 0.8856, 0.875, 0.3042], ["Ga", 0.0, 0.0, 0.2607], ["In", 0.25, 0.25, 0.2607], ["Ga", 0.0, 0.5, 0.2607], ["In", 0.25, 0.75, 0.2607], ["Ga", 0.5, 0.0, 0.2607], ["In", 0.75, 0.25, 0.2607], ["Ga", 0.5, 0.5, 0.2607], ["In", 0.75, 0.75, 0.2607], ["P", 0.1144, 0.375, 0.2173], ["P", 0.3856, 0.125, 0.2173], ["P", 0.1144, 0.875, 0.2173], ["P", 0.3856, 0.625, 0.2173], ["P", 0.6144, 0.375, 0.2173], ["P", 0.8856, 0.125, 0.2173], ["P", 0.6144, 0.875, 0.2173], ["P", 0.8856, 0.625, 0.2173], ["Ga", 0.0, 0.25, 0.1738], ["In", 0.25, 0.0, 0.1738], ["Ga", 0.0, 0.75, 0.1738], ["In", 0.25, 0.5, 0.1738], ["Ga", 0.5, 0.25, 0.1738], ["In", 0.75, 0.0, 0.1738], ["Ga", 0.5, 0.75, 0.1738], ["In", 0.75, 0.5, 0.1738], ["P", 0.1144, 0.125, 0.1304], ["P", 0.3856, 0.375, 0.1304], ["P", 0.1144, 0.625, 0.1304], ["P", 0.3856, 0.875, 0.1304], ["P", 0.6144, 0.125, 0.1304], ["P", 0.8856, 0.375, 0.1304], ["P", 0.6144, 0.625, 0.1304], ["P", 0.8856, 0.875, 0.1304], ["Ga", 0.9965, 0.0014, 0.0894], ["In", 0.2511, 0.2507, 0.0872], ["Ga", 0.0082, 0.495, 0.0902], ["In", 0.2627, 0.7425, 0.086], ["Ga", 0.502, 0.9942, 0.0877], ["In", 0.756, 0.24, 0.085], ["Ga", 0.5052, 0.4938, 0.0859], ["In", 0.7568, 0.7492, 0.0849], ["P", 0.1346, 0.3977, 0.0447], ["P", 0.3706, 0.1032, 0.0471], ["P", 0.1177, 0.8755, 0.0511], ["P", 0.4043, 0.6224, 0.0384], ["P", 0.609, 0.362, 0.041], ["P", 0.8878, 0.1085, 0.0418], ["P", 0.6259, 0.8877, 0.0406], ["P", 0.8973, 0.6096, 0.0466], ["Ga", 0.0146, 0.2533, 0.0163], ["In", 0.2139, 0.0053, 0.9987], ["Ga", 0.0222, 0.7386, 0.0107], ["In", 0.2662, 0.5174, 0.9891], ["Ga", 0.4724, 0.2329, 0.005], ["In", 0.694, 0.0383, 0.9869], ["Ga", 0.5508, 0.7303, 0.0007], ["In", 0.7724, 0.4737, 0.0039], ["O", 0.1965, 0.0889, 0.7297], ["O", 0.5866, 0.1379, 0.6009], ["O", 0.3981, 0.0303, 0.6249], ["O", 0.1803, 0.9814, 0.6454], ["Si", 0.4565, 0.9363, 0.7583], ["Si", 0.1171, 0.9736, 0.7378], ["O", 0.2668, 0.7625, 0.649], ["O", 0.6002, 0.3686, 0.6], ["O", 0.3693, 0.3475, 0.8687], ["O", 0.8323, 0.7593, 0.6771], ["O", 0.6435, 0.5696, 0.9047], ["O", 0.0371, 0.7427, 0.9113], ["Si", 0.6895, 0.4403, 0.8923], ["O", 0.5658, 0.7656, 0.9457], ["O", 0.9289, 0.9406, 0.9092], ["O", 0.5812, 0.5717, 0.5615], ["O", 0.2137, 0.4564, 0.5167], ["O", 0.0591, 0.3781, 0.6163], ["Si", 0.9097, 0.7271, 0.6359], ["O", 0.5868, 0.0182, 0.4828], ["O", 0.5299, 0.2489, 0.8174], ["Si", 0.489, 0.2728, 0.8639], ["O", 0.8952, 0.1717, 0.4893], ["O", 0.5438, 0.5961, 0.7545], ["Si", 0.8365, 0.0479, 0.9028], ["O", 0.8876, 0.0805, 0.6542], ["Si", 0.0212, 0.8636, 0.5014], ["O", 0.7155, 0.3784, 0.4962], ["O", 0.0991, 0.2483, 0.6829], ["O", 0.5325, 0.8656, 0.7914], ["Si", 0.4343, 0.0773, 0.9261], ["Si", 0.5977, 0.3069, 0.6987], ["O", 0.8699, 0.3463, 0.7883], ["O", 0.1903, 0.3225, 0.9197], ["Si", 0.2313, 0.8693, 0.805], ["O", 0.5081, 0.9024, 0.7143], ["Si", 0.5051, 0.4658, 0.5826], ["O", 0.6193, 0.4481, 0.6994], ["O", 0.5647, 0.6735, 0.6786], ["O", 0.0055, 0.4969, 0.549], ["O", 0.8839, 0.1767, 0.921], ["O", 0.7673, 0.9674, 0.7103], ["Si", 0.8813, 0.1051, 0.6053], ["O", 0.8275, 0.0672, 0.8539], ["Hf", 0.5651, 0.642, 0.508], ["O", 0.0327, 0.8017, 0.6403], ["Si", 0.6756, 0.6796, 0.9344], ["Si", 0.9171, 0.8095, 0.9281], ["O", 0.467, 0.0775, 0.7668], ["O", 0.9772, 0.6738, 0.7406], ["O", 0.3401, 0.311, 0.982], ["Si", 0.3606, 0.8473, 0.8842], ["Si", 0.825, 0.8608, 0.5619], ["O", 0.9321, 0.8067, 0.5348], ["Si", 0.6644, 0.6441, 0.7748], ["O", 0.2756, 0.7506, 0.9063], ["O", 0.8331, 0.993, 0.5799], ["O", 0.7959, 0.738, 0.9164], ["O", 0.8196, 0.7725, 0.6004], ["O", 0.1371, 0.7927, 0.4917], ["O", 0.7187, 0.2189, 0.9782], ["Si", 0.1621, 0.2268, 0.7271], ["O", 0.7115, 0.8628, 0.5317], ["O", 0.0478, 0.992, 0.5207], ["O", 0.4603, 0.29, 0.6849], ["Si", 0.2631, 0.0596, 0.6159], ["Hf", 0.8757, 0.8183, 0.7389], ["O", 0.7988, 0.2206, 0.5977], ["O", 0.6846, 0.0803, 0.7936], ["O", 0.117, 0.94, 0.7861], ["O", 0.7615, 0.5423, 0.7776], ["O", 0.3506, 0.9263, 0.4526], ["O", 0.7198, 0.0105, 0.927], ["Si", 0.1026, 0.0829, 0.5527], ["O", 0.1933, 0.4892, 0.8613], ["O", 0.7596, 0.4379, 0.8503], ["O", 0.2599, 0.3921, 0.6569], ["O", 0.7739, 0.3971, 0.9304], ["O", 0.6871, 0.6262, 0.982], ["O", 0.1673, 0.5745, 0.5997], ["Si", 0.0285, 0.2146, 0.4877], ["O", 0.1354, 0.5193, 0.7654], ["O", 0.2771, 0.3109, 0.7314], ["Si", 0.3523, 0.4549, 0.5071], ["O", 0.843, 0.9026, 0.7919], ["O", 0.4016, 0.5864, 0.4982], ["Si", 0.2717, 0.4225, 0.8948], ["Si", 0.7605, 0.9859, 0.8203], ["O", 0.4754, 0.1449, 0.8855], ["Si", 0.5788, 0.8099, 0.8331], ["Si", 0.8378, 0.4697, 0.8108], ["Hf", 0.2734, 0.5894, 0.6457], ["O", 0.9196, 0.8144, 0.9774], ["O", 0.2259, 0.0314, 0.5691], ["O", 0.1903, 0.7367, 0.8136], ["O", 0.3726, 0.3827, 0.4627], ["Hf", 0.1153, 0.5821, 0.8196], ["O", 0.1346, 0.1797, 0.9836], ["O", 0.5863, 0.3448, 0.8898], ["O", 0.395, 0.5114, 0.701], ["O", 0.9625, 0.4362, 0.7214], ["O", 0.1458, 0.86, 0.7096], ["O", 0.8348, 0.4513, 0.4372], ["O", 0.032, 0.3568, 0.4814], ["Si", 0.7365, 0.4963, 0.4704], ["O", 0.515, 0.9585, 0.5598], ["O", 0.7128, 0.7487, 0.7445], ["O", 0.9762, 0.9929, 0.7251], ["O", 0.0987, 0.1431, 0.4502], ["O", 0.6041, 0.9214, 0.634], ["O", 0.4259, 0.4024, 0.5457], ["O", 0.521, 0.8039, 0.5], ["O", 0.1518, 0.6776, 0.9764], ["O", 0.2875, 0.9169, 0.8481], ["Si", 0.5281, 0.0098, 0.6057], ["Si", 0.1541, 0.3015, 0.6411], ["O", 0.064, 0.2572, 0.7607], ["Si", 0.1576, 0.8466, 0.6598], ["O", 0.868, 0.202, 0.7234], ["O", 0.9353, 0.8939, 0.4605], ["O", 0.5134, 0.1097, 0.9665], ["Si", 0.5344, 0.5616, 0.7063], ["O", 0.3237, 0.8912, 0.7675], ["O", 0.4149, 0.9403, 0.917], ["O", 0.6784, 0.2481, 0.664], ["Si", 0.8665, 0.0706, 0.7026], ["Si", 0.1615, 0.7692, 0.9358], ["O", 0.6753, 0.9029, 0.8491], ["O", 0.3199, 0.5083, 0.93], ["O", 0.1676, 0.9019, 0.9516], ["O", 0.5997, 0.5389, 0.4556], ["O", 0.9143, 0.3398, 0.982], ["O", 0.9434, 0.5906, 0.6231], ["O", 0.1354, 0.5755, 0.6873], ["O", 0.4194, 0.5242, 0.6164], ["Si", 0.3509, 0.3732, 0.6952], ["Si", 0.0402, 0.5125, 0.5973], ["O", 0.1168, 0.203, 0.5268], ["O", 0.9477, 0.5471, 0.8262], ["O", 0.0159, 0.1194, 0.5902], ["Hf", 0.6412, 0.8339, 0.6842], ["Si", 0.5831, 0.9208, 0.5188], ["Si", 0.0758, 0.4756, 0.5062], ["Si", 0.9373, 0.3128, 0.7464], ["Si", 0.5751, 0.1627, 0.7806], ["Si", 0.6654, 0.2485, 0.614], ["O", 0.472, 0.7811, 0.8639], ["O", 0.615, 0.2474, 0.743], ["O", 0.0501, 0.5724, 0.4712], ["O", 0.6413, 0.6866, 0.8212], ["Si", 0.0515, 0.5537, 0.7264], ["O", 0.3009, 0.1191, 0.9395], ["O", 0.232, 0.1989, 0.6207], ["Si", 0.822, 0.2719, 0.9507], ["Si", 0.2393, 0.2398, 0.9555], ["O", 0.7576, 0.6317, 0.4889]]}, "structure_after_r2scan": {"lattice_angstrom": [[11.355, 0.0, 0.0], [0.0, 11.355, 0.0], [0.0, 0.0, 32.661]], "sites_fractional": [["Ga", 0.0022, 0.0159, 0.4234], ["In", 0.249, 0.2522, 0.4295], ["Ga", 0.985, 0.5078, 0.4242], ["In", 0.2502, 0.7807, 0.4455], ["Ga", 0.4873, 0.978, 0.4365], ["In", 0.7651, 0.261, 0.4504], ["Ga", 0.4754, 0.4721, 0.4257], ["In", 0.7915, 0.7665, 0.4402], ["P", 0.1099, 0.3771, 0.3877], ["P", 0.3954, 0.1274, 0.3924], ["P", 0.1198, 0.8772, 0.389], ["P", 0.371, 0.632, 0.3962], ["P", 0.6119, 0.3518, 0.3917], ["P", 0.8679, 0.1374, 0.3905], ["P", 0.62, 0.8614, 0.3968], ["P", 0.8856, 0.644, 0.3845], ["Ga", 0.9954, 0.2475, 0.3464], ["In", 0.2564, 0.0044, 0.3486], ["Ga", 0.0073, 0.7602, 0.3448], ["In", 0.251, 0.5053, 0.3476], ["Ga", 0.4987, 0.2467, 0.3459], ["In", 0.7433, 0.995, 0.3493], ["Ga", 0.4987, 0.7443, 0.3502], ["In", 0.7431, 0.495, 0.3501], ["P", 0.1144, 0.125, 0.3042], ["P", 0.3856, 0.375, 0.3042], ["P", 0.1144, 0.625, 0.3042], ["P", 0.3856, 0.875, 0.3042], ["P", 0.6144, 0.125, 0.3042], ["P", 0.8856, 0.375, 0.3042], ["P", 0.6144, 0.625, 0.3042], ["P", 0.8856, 0.875, 0.3042], ["Ga", 0.0, 0.0, 0.2607], ["In", 0.25, 0.25, 0.2607], ["Ga", 0.0, 0.5, 0.2607], ["In", 0.25, 0.75, 0.2607], ["Ga", 0.5, 0.0, 0.2607], ["In", 0.75, 0.25, 0.2607], ["Ga", 0.5, 0.5, 0.2607], ["In", 0.75, 0.75, 0.2607], ["P", 0.1144, 0.375, 0.2173], ["P", 0.3856, 0.125, 0.2173], ["P", 0.1144, 0.875, 0.2173], ["P", 0.3856, 0.625, 0.2173], ["P", 0.6144, 0.375, 0.2173], ["P", 0.8856, 0.125, 0.2173], ["P", 0.6144, 0.875, 0.2173], ["P", 0.8856, 0.625, 0.2173], ["Ga", 0.0, 0.25, 0.1738], ["In", 0.25, 0.0, 0.1738], ["Ga", 0.0, 0.75, 0.1738], ["In", 0.25, 0.5, 0.1738], ["Ga", 0.5, 0.25, 0.1738], ["In", 0.75, 0.0, 0.1738], ["Ga", 0.5, 0.75, 0.1738], ["In", 0.75, 0.5, 0.1738], ["P", 0.1144, 0.125, 0.1304], ["P", 0.3856, 0.375, 0.1304], ["P", 0.1144, 0.625, 0.1304], ["P", 0.3856, 0.875, 0.1304], ["P", 0.6144, 0.125, 0.1304], ["P", 0.8856, 0.375, 0.1304], ["P", 0.6144, 0.625, 0.1304], ["P", 0.8856, 0.875, 0.1304], ["Ga", 0.9955, 0.0022, 0.0892], ["In", 0.2498, 0.2512, 0.087], ["Ga", 0.0067, 0.4962, 0.0899], ["In", 0.2618, 0.7427, 0.0859], ["Ga", 0.5002, 0.9951, 0.0875], ["In", 0.7533, 0.242, 0.0849], ["Ga", 0.5037, 0.4945, 0.0854], ["In", 0.7553, 0.7498, 0.0851], ["P", 0.1303, 0.3961, 0.0439], ["P", 0.3667, 0.1013, 0.0464], ["P", 0.1143, 0.8739, 0.0509], ["P", 0.3998, 0.6213, 0.0373], ["P", 0.6048, 0.3611, 0.0402], ["P", 0.883, 0.1077, 0.0415], ["P", 0.6233, 0.8868, 0.0402], ["P", 0.8932, 0.6089, 0.0461], ["Ga", 0.0075, 0.2534, 0.0153], ["In", 0.2085, 0.0036, 0.9982], ["Ga", 0.0164, 0.7387, 0.0102], ["In", 0.26, 0.5142, 0.9881], ["Ga", 0.4674, 0.2306, 0.0038], ["In", 0.6905, 0.0348, 0.9857], ["Ga", 0.5479, 0.7297, 0.0006], ["In", 0.7685, 0.472, 0.0033], ["O", 0.1824, 0.0835, 0.7288], ["O", 0.5667, 0.14, 0.6049], ["O", 0.3809, 0.0203, 0.6228], ["O", 0.1638, 0.9764, 0.6449], ["Si", 0.4431, 0.9332, 0.7585], ["Si", 0.1021, 0.9692, 0.7374], ["O", 0.252, 0.7585, 0.6493], ["O", 0.5902, 0.3702, 0.6001], ["O", 0.3514, 0.3433, 0.8669], ["O", 0.8178, 0.7543, 0.6759], ["O", 0.6371, 0.571, 0.9039], ["O", 0.03, 0.741, 0.9109], ["Si", 0.676, 0.4395, 0.8916], ["O", 0.5619, 0.7663, 0.9455], ["O", 0.9231, 0.94, 0.9082], ["O", 0.571, 0.5749, 0.5618], ["O", 0.2109, 0.4648, 0.5169], ["O", 0.0466, 0.3731, 0.6153], ["Si", 0.8956, 0.7212, 0.635], ["O", 0.5837, 0.0146, 0.4815], ["O", 0.5173, 0.2484, 0.8171], ["Si", 0.4742, 0.273, 0.8636], ["O", 0.8879, 0.1804, 0.4881], ["O", 0.5252, 0.5974, 0.7549], ["Si", 0.8301, 0.0466, 0.9014], ["O", 0.8712, 0.0744, 0.6532], ["Si", 0.0104, 0.8642, 0.5005], ["O", 0.7054, 0.3807, 0.4966], ["O", 0.0862, 0.2428, 0.6817], ["O", 0.5216, 0.861, 0.7904], ["Si", 0.4259, 0.0753, 0.9255], ["Si", 0.5839, 0.3065, 0.6993], ["O", 0.8552, 0.3421, 0.7874], ["O", 0.1776, 0.3185, 0.9198], ["Si", 0.2173, 0.8643, 0.8046], ["O", 0.4938, 0.9015, 0.714], ["Si", 0.4958, 0.4682, 0.5829], ["O", 0.6024, 0.448, 0.7007], ["O", 0.5456, 0.6715, 0.6787], ["O", 0.9986, 0.4939, 0.5479], ["O", 0.876, 0.176, 0.9191], ["O", 0.7529, 0.9619, 0.7092], ["Si", 0.8632, 0.0995, 0.6044], ["O", 0.8203, 0.0629, 0.8522], ["Hf", 0.5655, 0.6482, 0.5086], ["O", 0.0184, 0.7961, 0.6393], ["Si", 0.6707, 0.6795, 0.9341], ["Si", 0.911, 0.8096, 0.9277], ["O", 0.4535, 0.074, 0.7676], ["O", 0.9623, 0.6672, 0.7394], ["O", 0.3336, 0.3087, 0.9807], ["Si", 0.3504, 0.8447, 0.8835], ["Si", 0.8111, 0.8554, 0.5609], ["O", 0.9216, 0.808, 0.5341], ["Si", 0.6493, 0.6408, 0.7743], ["O", 0.2679, 0.7477, 0.9061], ["O", 0.8123, 0.9882, 0.5789], ["O", 0.7904, 0.7378, 0.9157], ["O", 0.8072, 0.766, 0.599], ["O", 0.1288, 0.7961, 0.4919], ["O", 0.7131, 0.2153, 0.9773], ["Si", 0.1475, 0.2212, 0.7263], ["O", 0.6966, 0.8493, 0.5307], ["O", 0.0318, 0.9956, 0.5181], ["O", 0.4476, 0.2881, 0.6844], ["Si", 0.2463, 0.0527, 0.6148], ["Hf", 0.8619, 0.8125, 0.7379], ["O", 0.7815, 0.2154, 0.5971], ["O", 0.6724, 0.0781, 0.793], ["O", 0.1033, 0.9361, 0.7857], ["O", 0.7421, 0.5348, 0.7759], ["O", 0.3433, 0.9299, 0.4504], ["O", 0.7128, 0.0091, 0.9253], ["Si", 0.0864, 0.0812, 0.5518], ["O", 0.1729, 0.4827, 0.8608], ["O", 0.7424, 0.4318, 0.8488], ["O", 0.248, 0.3863, 0.6556], ["O", 0.7616, 0.393, 0.9287], ["O", 0.6832, 0.6246, 0.9813], ["O", 0.1555, 0.5701, 0.6003], ["Si", 0.0226, 0.2176, 0.4869], ["O", 0.1194, 0.5126, 0.7658], ["O", 0.2621, 0.3058, 0.7305], ["Si", 0.3492, 0.4581, 0.5069], ["O", 0.8289, 0.8986, 0.7905], ["O", 0.4037, 0.5865, 0.497], ["Si", 0.2554, 0.4179, 0.8939], ["Si", 0.7491, 0.9832, 0.8195], ["O", 0.4652, 0.145, 0.8851], ["Si", 0.5679, 0.8075, 0.8326], ["Si", 0.8202, 0.4654, 0.8096], ["Hf", 0.261, 0.5858, 0.6462], ["O", 0.9132, 0.8151, 0.977], ["O", 0.207, 0.0239, 0.5683], ["O", 0.1742, 0.7321, 0.8124], ["O", 0.3678, 0.3839, 0.4629], ["Hf", 0.0977, 0.5783, 0.8195], ["O", 0.1275, 0.177, 0.9837], ["O", 0.5669, 0.3505, 0.8895], ["O", 0.3782, 0.5075, 0.7012], ["O", 0.9487, 0.43, 0.7203], ["O", 0.1282, 0.8547, 0.7093], ["O", 0.8316, 0.4508, 0.4387], ["O", 0.0364, 0.3587, 0.4799], ["Si", 0.7321, 0.4976, 0.4712], ["O", 0.5108, 0.9654, 0.5588], ["O", 0.6992, 0.7434, 0.7433], ["O", 0.9618, 0.9897, 0.7243], ["O", 0.0934, 0.1451, 0.4498], ["O", 0.5891, 0.918, 0.6336], ["O", 0.4187, 0.4038, 0.546], ["O", 0.5028, 0.8053, 0.5001], ["O", 0.145, 0.6759, 0.9759], ["O", 0.2751, 0.9119, 0.8473], ["Si", 0.5142, 0.0088, 0.6057], ["Si", 0.1414, 0.2964, 0.6401], ["O", 0.0488, 0.2505, 0.7597], ["Si", 0.1418, 0.8417, 0.6596], ["O", 0.8533, 0.1975, 0.7223], ["O", 0.9273, 0.892, 0.4589], ["O", 0.5066, 0.1059, 0.9655], ["Si", 0.5163, 0.5604, 0.707], ["O", 0.3105, 0.8859, 0.7671], ["O", 0.4064, 0.9389, 0.9153], ["O", 0.6683, 0.2523, 0.6647], ["Si", 0.8516, 0.0658, 0.7019], ["Si", 0.1541, 0.7671, 0.9357], ["O", 0.6634, 0.9015, 0.8483], ["O", 0.3059, 0.5057, 0.9281], ["O", 0.1603, 0.9004, 0.9509], ["O", 0.5982, 0.545, 0.455], ["O", 0.9076, 0.3392, 0.98], ["O", 0.9304, 0.585, 0.622], ["O", 0.123, 0.5683, 0.6875], ["O", 0.4087, 0.5238, 0.6168], ["Si", 0.3365, 0.3688, 0.6947], ["Si", 0.0289, 0.508, 0.5966], ["O", 0.1058, 0.2028, 0.5273], ["O", 0.9289, 0.546, 0.8242], ["O", 0.9973, 0.1139, 0.5889], ["Hf", 0.6249, 0.8311, 0.6839], ["Si", 0.5723, 0.9192, 0.5178], ["Si", 0.0731, 0.4781, 0.5057], ["Si", 0.9226, 0.3075, 0.7457], ["Si", 0.5617, 0.1601, 0.781], ["Si", 0.6512, 0.2491, 0.615], ["O", 0.4608, 0.7775, 0.8628], ["O", 0.6003, 0.244, 0.7429], ["O", 0.0465, 0.5746, 0.4707], ["O", 0.6319, 0.6848, 0.8207], ["Si", 0.0376, 0.547, 0.7262], ["O", 0.2926, 0.1169, 0.9388], ["O", 0.2173, 0.1927, 0.6193], ["Si", 0.8142, 0.2703, 0.9493], ["Si", 0.2311, 0.2369, 0.9553], ["O", 0.7552, 0.6321, 0.4899]]}, "definitions": "The barrier for holes is the channel's valence edge less the insulator's, and that for electrons is the insulator's conduction edge less the channel's. By our own rule, the glass's valence edge passes over one filled level for every 20 anions, which in oxides usually puts it 0.2 to 0.7 eV under the highest, and with nitrogen can put it further. Its conduction edge passes over up to as many empty levels that are spread over fewer than ten atoms.", "run_times": ["r²SCAN and HSE06 on the channel's crystal in our DFT code (8 atoms): 85 s on 16 vCPUs (Intel Xeon).", "melt, quench and vibrations of the glass with PET-MAD, 6 runs (114 atoms): 2,569 to 2,647 s each on 4 vCPUs (AMD EPYC).", "r²SCAN relaxation of the glass in our DFT code, 6 runs (114 atoms): 123 to 323 s each on 16 vCPUs (AMD EPYC, Intel Xeon).", "levels of the glass in our DFT code, once with HSE06 and twice with dielectric-dependent PBE0, 6 runs (114 atoms): 223 to 369 s each on 16 vCPUs (AMD EPYC, Intel Xeon).", "melt and quench of the insulator on the channel with PET-MAD, 10 runs (244 atoms): 662 to 1,452 s each on 16 vCPUs (AMD EPYC, Intel Xeon).", "r²SCAN relaxation of the stack in our DFT code, 10 runs (244 atoms): 157 to 298 s each on 16 vCPUs (AMD EPYC)."]}